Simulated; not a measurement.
{"material": "amorphous Ti₀.₉Zn₀.₁O₁.₉ on GaN", "family": "amorphous insulators on GaN and silicon carbide", "design": {"channel": "GaN", "host": "Ti", "guest": "Zn", "share": 0.1, "nitrogen": 0}, "what": "one periodic stack of amorphous Ti₀.₉Zn₀.₁O₁.₉ and GaN(0001), with two interfaces", "formula": "Ga120Ti35Zn4H18N120O83", "method": "Quenched from the melt with the learned potential PET-MAD, and partly relaxed in r²SCAN with the channel's inner planes held. The barriers use this stack's line-up, HSE06 edges for the channel, and dielectric-dependent PBE0 edges for the vibrating glass. The channel is two mirrored halves, whose backs are capped with hydrogen and face each other across a gap.", "check_against_measurements": {"summary": "Barriers for holes were compared with 18 photoemission values from three groups, mostly of simple oxides on GaN. A change of insulator within one group's values was 0.63 eV off, against 1.03 eV for predicting no change, but among the metal oxides alone it was hardly better than predicting no change. Barriers for electrons failed the same check (1.6 eV off, no better than no change), and oxynitrides, the interface's own dipole and the other properties are unchecked.", "properties": {"barrier for holes": {"bar": "missed, with an error in a change of 0.63 eV, where 0.5 was allowed and predicting no change gives 1.03", "least_change_taken_as_resolved": "0.65 eV"}}, "failed": {"barrier for electrons": "an error in a change of 1.63 eV, against a bar of 0.50 and 1.60 for predicting no change"}}, "known_limit": "Against 12 measured cases on GaN and SiC, ten of this method's conduction edges were within about 0.8 eV, as often high as low. MgO's was about 3 eV too low, and that of an oxide of Al and Ti 1.5 eV too high. So a change in the barrier for electrons between insulators was no better than predicting none.", "caveats": ["By our own rule, a cell is partly crystallised if its cations' strongest Bragg peak is over half a perfect crystal's. Glassy ones have 0.15 to 0.4 of it, and some lie between.", "The hybrid's gaps of these glasses can miss those of real films by about 2 eV either way. Silica's is 9.9 eV against a measured 8.9 (Afanas'ev and Stesmans, 2000), and MgO's barriers on GaN are 2.3 eV for holes and 0.1 for electrons, against a measured 1.2 and 2.8 (Supardan and colleagues, 2019)."], "against_photoemission": "This very pair wasn't compared. In the check's TiO₂ on GaN, the insulator's conduction edge over the channel's valence edge is 0.53 eV above one group's measured value, and the barrier for holes is 0.34 eV above one group's measured value. This design may miss by another amount.", "quench_ps": 13.8, "partly_crystallised": false, "strongest_bragg_peak_of_the_cations": 0.24, "barriers_ev": {"electrons": 0.762, "holes": 0.698}, "r2scan_gap_at_one_k_point_ev": 2.428, "largest_force_left_ev_angstrom": 0.125, "structure_from_learned_potential": {"lattice_angstrom": [[9.567, 5.524, 0.0], [-9.567, 5.524, 0.0], [0.0, 0.0, 46.05]], "sites_fractional": [["Ga", 0.0066, 0.5027, 0.6101], ["Ga", 0.1674, 0.8345, 0.6077], ["Ga", 0.9946, 0.9968, 0.6097], ["Ga", 0.1597, 0.328, 0.6111], ["Ga", 0.3336, 0.6683, 0.6082], ["Ga", 0.3343, 0.1666, 0.6082], ["Ga", 0.5022, 0.5004, 0.6118], ["Ga", 0.6661, 0.8368, 0.6096], ["Ga", 0.5017, 0.0014, 0.6075], ["Ga", 0.6661, 0.3336, 0.6079], ["Ga", 0.8379, 0.6689, 0.6106], ["Ga", 0.8314, 0.1676, 0.6086], ["N", 0.1676, 0.6687, 0.5946], ["N", 0.3338, 0.9995, 0.5943], ["N", 0.1638, 0.1637, 0.5965], ["N", 0.3312, 0.4959, 0.5976], ["N", 0.5005, 0.8337, 0.5945], ["N", 0.5, 0.3357, 0.5954], ["N", 0.6694, 0.6689, 0.5972], ["N", 0.8323, 0.0019, 0.5952], ["N", 0.6671, 0.1679, 0.5941], ["N", 0.8371, 0.5016, 0.5967], ["N", 0.0005, 0.8345, 0.5951], ["N", 0.9986, 0.3337, 0.5953], ["Ga", 0.1666, 0.6668, 0.5526], ["Ga", 0.3334, 0.9998, 0.5524], ["Ga", 0.1658, 0.1661, 0.5535], ["Ga", 0.333, 0.4987, 0.554], ["Ga", 0.5003, 0.8335, 0.5525], ["Ga", 0.5, 0.334, 0.553], ["Ga", 0.6671, 0.6669, 0.5539], ["Ga", 0.8332, 0.0002, 0.5529], ["Ga", 0.667, 0.1668, 0.5523], ["Ga", 0.8346, 0.5007, 0.5535], ["Ga", 0.9999, 0.8335, 0.5529], ["Ga", 1.0, 0.3335, 0.5531], ["N", 0.0, 0.5, 0.539], ["N", 0.1667, 0.8333, 0.539], ["N", 0.0, 0.0, 0.539], ["N", 0.1667, 0.3333, 0.539], ["N", 0.3333, 0.6667, 0.539], ["N", 0.3333, 0.1667, 0.539], ["N", 0.5, 0.5, 0.539], ["N", 0.6667, 0.8333, 0.539], ["N", 0.5, 0.0, 0.539], ["N", 0.6667, 0.3333, 0.539], ["N", 0.8333, 0.6667, 0.539], ["N", 0.8333, 0.1667, 0.539], ["Ga", 0.0, 0.5, 0.4965], ["Ga", 0.1667, 0.8333, 0.4965], ["Ga", 0.0, 0.0, 0.4965], ["Ga", 0.1667, 0.3333, 0.4965], ["Ga", 0.3333, 0.6667, 0.4965], ["Ga", 0.3333, 0.1667, 0.4965], ["Ga", 0.5, 0.5, 0.4965], ["Ga", 0.6667, 0.8333, 0.4965], ["Ga", 0.5, 0.0, 0.4965], ["Ga", 0.6667, 0.3333, 0.4965], ["Ga", 0.8333, 0.6667, 0.4965], ["Ga", 0.8333, 0.1667, 0.4965], ["N", 0.1667, 0.6667, 0.4826], ["N", 0.3333, 1.0, 0.4826], ["N", 0.1667, 0.1667, 0.4826], ["N", 0.3333, 0.5, 0.4826], ["N", 0.5, 0.8333, 0.4826], ["N", 0.5, 0.3333, 0.4826], ["N", 0.6667, 0.6667, 0.4826], ["N", 0.8333, 1.0, 0.4826], ["N", 0.6667, 0.1667, 0.4826], ["N", 0.8333, 0.5, 0.4826], ["N", 0.0, 0.8333, 0.4826], ["N", 1.0, 0.3333, 0.4826], ["Ga", 0.1667, 0.6667, 0.4401], ["Ga", 0.3333, 1.0, 0.4401], ["Ga", 0.1667, 0.1667, 0.4401], ["Ga", 0.3333, 0.5, 0.4401], ["Ga", 0.5, 0.8333, 0.4401], ["Ga", 0.5, 0.3333, 0.4401], ["Ga", 0.6667, 0.6667, 0.4401], ["Ga", 0.8333, 1.0, 0.4401], ["Ga", 0.6667, 0.1667, 0.4401], ["Ga", 0.8333, 0.5, 0.4401], ["Ga", 0.0, 0.8333, 0.4401], ["Ga", 1.0, 0.3333, 0.4401], ["N", 0.0, 0.5, 0.4262], ["N", 0.1667, 0.8333, 0.4262], ["N", 0.0, 0.0, 0.4262], ["N", 0.1667, 0.3333, 0.4262], ["N", 0.3333, 0.6667, 0.4262], ["N", 0.3333, 0.1667, 0.4262], ["N", 0.5, 0.5, 0.4262], ["N", 0.6667, 0.8333, 0.4262], ["N", 0.5, 0.0, 0.4262], ["N", 0.6667, 0.3333, 0.4262], ["N", 0.8333, 0.6667, 0.4262], ["N", 0.8333, 0.1667, 0.4262], ["Ga", 0.0, 0.5, 0.3837], ["Ga", 0.1667, 0.8333, 0.3837], ["Ga", 0.0, 0.0, 0.3837], ["Ga", 0.1667, 0.3333, 0.3837], ["Ga", 0.3333, 0.6667, 0.3837], ["Ga", 0.3333, 0.1667, 0.3837], ["Ga", 0.5, 0.5, 0.3837], ["Ga", 0.6667, 0.8333, 0.3837], ["Ga", 0.5, 0.0, 0.3837], ["Ga", 0.6667, 0.3333, 0.3837], ["Ga", 0.8333, 0.6667, 0.3837], ["Ga", 0.8333, 0.1667, 0.3837], ["N", 0.1667, 0.6667, 0.3698], ["N", 0.3333, 1.0, 0.3698], ["N", 0.1667, 0.1667, 0.3698], ["N", 0.3333, 0.5, 0.3698], ["N", 0.5, 0.8333, 0.3698], ["N", 0.5, 0.3333, 0.3698], ["N", 0.6667, 0.6667, 0.3698], ["N", 0.8333, 1.0, 0.3698], ["N", 0.6667, 0.1667, 0.3698], ["N", 0.8333, 0.5, 0.3698], ["N", 0.0, 0.8333, 0.3698], ["N", 1.0, 0.3333, 0.3698], ["H", 0.3333, 1.0, 0.3476], ["H", 0.1667, 0.1667, 0.3476], ["H", 0.3333, 0.5, 0.3476], ["H", 0.5, 0.8333, 0.3476], ["H", 0.6667, 0.6667, 0.3476], ["H", 0.6667, 0.1667, 0.3476], ["H", 0.8333, 0.5, 0.3476], ["H", 0.0, 0.8333, 0.3476], ["H", 1.0, 0.3333, 0.3476], ["Ga", 0.0, 0.5026, 0.9988], ["Ga", 0.1654, 0.8371, 0.0016], ["Ga", 0.9942, 0.0005, 0.9992], ["Ga", 0.1677, 0.3368, 0.9996], ["Ga", 0.3309, 0.6665, 0.9987], ["Ga", 0.3327, 0.1703, 0.0008], ["Ga", 0.4989, 0.5029, 0.9998], ["Ga", 0.6629, 0.8352, 0.0006], ["Ga", 0.4982, 0.0012, 0.002], ["Ga", 0.6705, 0.3375, 0.0012], ["Ga", 0.8316, 0.6724, 0.999], ["Ga", 0.8288, 0.1655, 0.0002], ["N", 0.1659, 0.6686, 0.0133], ["N", 0.3333, 0.0046, 0.0151], ["N", 0.1635, 0.167, 0.0133], ["N", 0.3324, 0.5017, 0.0143], ["N", 0.4948, 0.8323, 0.0142], ["N", 0.5018, 0.3372, 0.0134], ["N", 0.6638, 0.6682, 0.014], ["N", 0.8287, 0.0006, 0.0147], ["N", 0.6648, 0.1677, 0.0149], ["N", 0.8373, 0.509, 0.0138], ["N", 0.9984, 0.837, 0.0139], ["N", 0.9978, 0.3337, 0.0133], ["Ga", 0.1669, 0.6665, 0.0559], ["Ga", 0.3335, 0.0008, 0.0569], ["Ga", 0.1658, 0.1665, 0.0559], ["Ga", 0.3333, 0.5003, 0.0562], ["Ga", 0.4991, 0.8325, 0.0564], ["Ga", 0.5005, 0.3341, 0.0562], ["Ga", 0.6665, 0.6667, 0.0562], ["Ga", 0.8328, 0.0001, 0.0565], ["Ga", 0.6669, 0.1667, 0.0568], ["Ga", 0.8349, 0.5022, 0.0561], ["Ga", 0.9994, 0.8338, 0.0562], ["Ga", 0.9998, 0.3334, 0.0558], ["N", 0.0, 0.5, 0.0703], ["N", 0.1667, 0.8333, 0.0703], ["N", 0.0, 0.0, 0.0703], ["N", 0.1667, 0.3333, 0.0703], ["N", 0.3333, 0.6667, 0.0703], ["N", 0.3333, 0.1667, 0.0703], ["N", 0.5, 0.5, 0.0703], ["N", 0.6667, 0.8333, 0.0703], ["N", 0.5, 0.0, 0.0703], ["N", 0.6667, 0.3333, 0.0703], ["N", 0.8333, 0.6667, 0.0703], ["N", 0.8333, 0.1667, 0.0703], ["Ga", 0.0, 0.5, 0.1128], ["Ga", 0.1667, 0.8333, 0.1128], ["Ga", 0.0, 0.0, 0.1128], ["Ga", 0.1667, 0.3333, 0.1128], ["Ga", 0.3333, 0.6667, 0.1128], ["Ga", 0.3333, 0.1667, 0.1128], ["Ga", 0.5, 0.5, 0.1128], ["Ga", 0.6667, 0.8333, 0.1128], ["Ga", 0.5, 0.0, 0.1128], ["Ga", 0.6667, 0.3333, 0.1128], ["Ga", 0.8333, 0.6667, 0.1128], ["Ga", 0.8333, 0.1667, 0.1128], ["N", 0.1667, 0.6667, 0.1267], ["N", 0.3333, 1.0, 0.1267], ["N", 0.1667, 0.1667, 0.1267], ["N", 0.3333, 0.5, 0.1267], ["N", 0.5, 0.8333, 0.1267], ["N", 0.5, 0.3333, 0.1267], ["N", 0.6667, 0.6667, 0.1267], ["N", 0.8333, 1.0, 0.1267], ["N", 0.6667, 0.1667, 0.1267], ["N", 0.8333, 0.5, 0.1267], ["N", 0.0, 0.8333, 0.1267], ["N", 1.0, 0.3333, 0.1267], ["Ga", 0.1667, 0.6667, 0.1692], ["Ga", 0.3333, 1.0, 0.1692], ["Ga", 0.1667, 0.1667, 0.1692], ["Ga", 0.3333, 0.5, 0.1692], ["Ga", 0.5, 0.8333, 0.1692], ["Ga", 0.5, 0.3333, 0.1692], ["Ga", 0.6667, 0.6667, 0.1692], ["Ga", 0.8333, 1.0, 0.1692], ["Ga", 0.6667, 0.1667, 0.1692], ["Ga", 0.8333, 0.5, 0.1692], ["Ga", 0.0, 0.8333, 0.1692], ["Ga", 1.0, 0.3333, 0.1692], ["N", 0.0, 0.5, 0.1831], ["N", 0.1667, 0.8333, 0.1831], ["N", 0.0, 0.0, 0.1831], ["N", 0.1667, 0.3333, 0.1831], ["N", 0.3333, 0.6667, 0.1831], ["N", 0.3333, 0.1667, 0.1831], ["N", 0.5, 0.5, 0.1831], ["N", 0.6667, 0.8333, 0.1831], ["N", 0.5, 0.0, 0.1831], ["N", 0.6667, 0.3333, 0.1831], ["N", 0.8333, 0.6667, 0.1831], ["N", 0.8333, 0.1667, 0.1831], ["Ga", 0.0, 0.5, 0.2256], ["Ga", 0.1667, 0.8333, 0.2256], ["Ga", 0.0, 0.0, 0.2256], ["Ga", 0.1667, 0.3333, 0.2256], ["Ga", 0.3333, 0.6667, 0.2256], ["Ga", 0.3333, 0.1667, 0.2256], ["Ga", 0.5, 0.5, 0.2256], ["Ga", 0.6667, 0.8333, 0.2256], ["Ga", 0.5, 0.0, 0.2256], ["Ga", 0.6667, 0.3333, 0.2256], ["Ga", 0.8333, 0.6667, 0.2256], ["Ga", 0.8333, 0.1667, 0.2256], ["N", 0.1667, 0.6667, 0.2395], ["N", 0.3333, 1.0, 0.2395], ["N", 0.1667, 0.1667, 0.2395], ["N", 0.3333, 0.5, 0.2395], ["N", 0.5, 0.8333, 0.2395], ["N", 0.5, 0.3333, 0.2395], ["N", 0.6667, 0.6667, 0.2395], ["N", 0.8333, 1.0, 0.2395], ["N", 0.6667, 0.1667, 0.2395], ["N", 0.8333, 0.5, 0.2395], ["N", 0.0, 0.8333, 0.2395], ["N", 1.0, 0.3333, 0.2395], ["H", 0.3333, 1.0, 0.2616], ["H", 0.1667, 0.1667, 0.2616], ["H", 0.3333, 0.5, 0.2616], ["H", 0.5, 0.8333, 0.2616], ["H", 0.6667, 0.6667, 0.2616], ["H", 0.6667, 0.1667, 0.2616], ["H", 0.8333, 0.5, 0.2616], ["H", 0.0, 0.8333, 0.2616], ["H", 1.0, 0.3333, 0.2616], ["O", 0.7261, 0.4911, 0.6983], ["O", 0.1732, 0.4112, 0.8582], ["O", 0.1817, 0.188, 0.9151], ["O", 0.8082, 0.4295, 0.9079], ["O", 0.8114, 0.1579, 0.9597], ["O", 0.3421, 0.4908, 0.9168], ["Ti", 0.1919, 0.6153, 0.6766], ["O", 0.7676, 0.9817, 0.912], ["O", 0.8761, 0.1987, 0.8252], ["O", 0.9519, 0.0021, 0.9605], ["Ti", 0.6301, 0.8424, 0.8818], ["O", 0.6584, 0.1712, 0.918], ["Ti", 0.0496, 0.977, 0.8275], ["O", 0.6052, 0.9367, 0.7022], ["O", 0.9134, 0.7103, 0.8498], ["Ti", 0.9775, 0.2631, 0.676], ["Ti", 0.5474, 0.1875, 0.7773], ["O", 0.0672, 0.5145, 0.6485], ["Ti", 0.4847, 0.6484, 0.9362], ["Ti", 0.8707, 0.4848, 0.713], ["Ti", 0.8154, 0.8389, 0.9373], ["O", 0.3377, 0.1423, 0.6475], ["O", 0.8691, 0.9175, 0.8167], ["O", 0.9349, 0.0931, 0.6953], ["O", 0.5875, 0.8398, 0.8051], ["O", 0.8819, 0.6797, 0.6503], ["O", 0.1865, 0.9914, 0.6936], ["O", 0.1531, 0.9547, 0.8633], ["O", 0.1123, 0.9864, 0.7514], ["Ti", 0.8854, 0.5712, 0.8782], ["O", 0.4694, 0.309, 0.9104], ["O", 0.3073, 0.9552, 0.9076], ["O", 0.5245, 0.5016, 0.6514], ["O", 0.1881, 0.8724, 0.9625], ["O", 0.8135, 0.0803, 0.7773], ["O", 0.6446, 0.8373, 0.9604], ["Ti", 0.1812, 0.8172, 0.8825], ["Ti", 0.2761, 0.4468, 0.7195], ["Ti", 0.24, 0.5875, 0.8621], ["O", 0.4396, 0.4477, 0.7125], ["O", 0.7292, 0.3549, 0.9638], ["O", 0.3114, 0.8894, 0.7432], ["Ti", 0.8141, 0.9135, 0.6772], ["O", 0.6455, 0.7083, 0.9138], ["Ti", 0.5004, 0.6795, 0.8249], ["O", 0.1983, 0.6122, 0.9008], ["O", 0.436, 0.7014, 0.863], ["O", 0.1125, 0.4297, 0.6978], ["Ti", 0.76, 0.9929, 0.8155], ["Ti", 0.7125, 0.6089, 0.8378], ["O", 0.1719, 0.2373, 0.7294], ["Ti", 0.8848, 0.2619, 0.7823], ["O", 0.3452, 0.6931, 0.6478], ["Ti", 0.2171, 0.9096, 0.7722], ["O", 0.3489, 0.8372, 0.6897], ["O", 0.1727, 0.8451, 0.649], ["Ti", 0.6402, 0.0, 0.9334], ["O", 0.6679, 0.7338, 0.8535], ["Ti", 0.6222, 0.3002, 0.8944], ["O", 0.9493, 0.8964, 0.9083], ["O", 0.175, 0.7183, 0.7869], ["Ti", 0.4969, 0.7838, 0.6777], ["Zn", 0.7837, 0.2915, 0.8415], ["O", 0.827, 0.3064, 0.6933], ["Ti", 0.0868, 0.0392, 0.8897], ["Ti", 0.0142, 0.7863, 0.6749], ["Ti", 0.3422, 0.0099, 0.6674], ["Zn", 0.0115, 0.1762, 0.94], ["Ti", 0.181, 0.5489, 0.7848], ["O", 0.1731, 0.7144, 0.8488], ["O", 0.8592, 0.3585, 0.7502], ["O", 0.0373, 0.646, 0.695], ["O", 0.142, 0.1425, 0.8091], ["O", 0.5533, 0.553, 0.8154], ["O", 0.4951, 0.1177, 0.6957], ["O", 0.3276, 0.6428, 0.9587], ["O", 0.6116, 0.2233, 0.8616], ["O", 0.4889, 0.5057, 0.9594], ["O", 0.3619, 0.0635, 0.7885], ["Ti", 0.6684, 0.1929, 0.6695], ["O", 0.7145, 0.2683, 0.7991], ["O", 0.5758, 0.0899, 0.7507], ["O", 0.8179, 0.5809, 0.8056], ["O", 0.8253, 0.7163, 0.9607], ["O", 0.689, 0.493, 0.8686], ["O", 0.6657, 0.3177, 0.6479], ["O", 0.6442, 0.7254, 0.692], ["O", 0.9846, 0.4902, 0.7975], ["O", 0.0169, 0.488, 0.9587], ["O", 0.5078, 0.0231, 0.6476], ["O", 0.6542, 0.8598, 0.6495], ["Zn", 0.1415, 0.2016, 0.7703], ["O", 0.3565, 0.6168, 0.6965], ["Ti", 0.335, 0.0057, 0.9452], ["O", 0.0057, 0.331, 0.9193], ["Ti", 0.0847, 0.039, 0.716], ["O", 0.4877, 0.999, 0.9614], ["O", 0.9335, 0.9416, 0.6482], ["O", 0.3442, 0.1744, 0.96], ["O", 0.0808, 0.3344, 0.7853], ["O", 0.8728, 0.5878, 0.7453], ["Ti", 0.588, 0.5376, 0.6879], ["Ti", 0.3469, 0.3298, 0.9321], ["Ti", 0.8344, 0.3272, 0.9388], ["O", 0.1007, 0.2773, 0.6495], ["O", 0.0189, 0.0872, 0.8604], ["O", 0.9232, 0.8562, 0.7009], ["O", 0.3024, 0.5903, 0.8148], ["O", 0.6014, 0.3613, 0.7644], ["O", 0.5087, 0.8432, 0.9134], ["Ti", 0.4735, 0.9728, 0.7201], ["O", 0.1823, 0.3399, 0.9597], ["O", 0.0766, 0.8508, 0.806], ["Zn", 0.0729, 0.257, 0.8338], ["O", 0.0276, 0.7105, 0.9011], ["Ti", 0.7915, 0.4625, 0.7736], ["Ti", 0.0147, 0.6559, 0.818], ["Ti", 0.1596, 0.4912, 0.9326], ["O", 0.2699, 0.5332, 0.7524], ["O", 0.9336, 0.4835, 0.8524], ["O", 0.6852, 0.9756, 0.8555], ["O", 0.8142, 0.1687, 0.6495]]}, "structure_after_r2scan": {"lattice_angstrom": [[9.567, 5.524, 0.0], [-9.567, 5.524, 0.0], [0.0, 0.0, 46.05]], "sites_fractional": [["Ga", 0.0073, 0.5002, 0.6101], ["Ga", 0.1679, 0.8324, 0.6078], ["Ga", 0.9949, 0.9948, 0.6098], ["Ga", 0.1592, 0.3251, 0.6111], ["Ga", 0.334, 0.6656, 0.608], ["Ga", 0.3343, 0.1637, 0.6085], ["Ga", 0.5027, 0.4979, 0.6115], ["Ga", 0.6665, 0.8345, 0.6097], ["Ga", 0.5019, 0.9993, 0.6074], ["Ga", 0.6665, 0.3313, 0.6082], ["Ga", 0.8387, 0.667, 0.6108], ["Ga", 0.8316, 0.1654, 0.6085], ["N", 0.1683, 0.6667, 0.5946], ["N", 0.3341, 0.9974, 0.5942], ["N", 0.1645, 0.1614, 0.5964], ["N", 0.3314, 0.4932, 0.5974], ["N", 0.5011, 0.8318, 0.5945], ["N", 0.5001, 0.3326, 0.5954], ["N", 0.6701, 0.6669, 0.5971], ["N", 0.8324, 0.9997, 0.5952], ["N", 0.6675, 0.1662, 0.5941], ["N", 0.8374, 0.4994, 0.5967], ["N", 0.0012, 0.8325, 0.5951], ["N", 0.9987, 0.3314, 0.5952], ["Ga", 0.1667, 0.6667, 0.5526], ["Ga", 0.3334, 0.9996, 0.5524], ["Ga", 0.166, 0.1659, 0.5536], ["Ga", 0.3329, 0.4982, 0.554], ["Ga", 0.5005, 0.8334, 0.5526], ["Ga", 0.4999, 0.3335, 0.5531], ["Ga", 0.6673, 0.6667, 0.5539], ["Ga", 0.8331, 0.0, 0.553], ["Ga", 0.667, 0.1667, 0.5524], ["Ga", 0.8345, 0.5004, 0.5536], ["Ga", 1.0, 0.8333, 0.553], ["Ga", 1.0, 0.3333, 0.5531], ["N", 0.0, 0.5, 0.539], ["N", 0.1667, 0.8333, 0.539], ["N", 0.0, 0.0, 0.539], ["N", 0.1667, 0.3333, 0.539], ["N", 0.3333, 0.6667, 0.539], ["N", 0.3333, 0.1667, 0.539], ["N", 0.5, 0.5, 0.539], ["N", 0.6667, 0.8333, 0.539], ["N", 0.5, 0.0, 0.539], ["N", 0.6667, 0.3333, 0.539], ["N", 0.8333, 0.6667, 0.539], ["N", 0.8333, 0.1667, 0.539], ["Ga", 0.0, 0.5, 0.4965], ["Ga", 0.1667, 0.8333, 0.4965], ["Ga", 0.0, 0.0, 0.4965], ["Ga", 0.1667, 0.3333, 0.4965], ["Ga", 0.3333, 0.6667, 0.4965], ["Ga", 0.3333, 0.1667, 0.4965], ["Ga", 0.5, 0.5, 0.4965], ["Ga", 0.6667, 0.8333, 0.4965], ["Ga", 0.5, 0.0, 0.4965], ["Ga", 0.6667, 0.3333, 0.4965], ["Ga", 0.8333, 0.6667, 0.4965], ["Ga", 0.8333, 0.1667, 0.4965], ["N", 0.1667, 0.6667, 0.4826], ["N", 0.3333, 1.0, 0.4826], ["N", 0.1667, 0.1667, 0.4826], ["N", 0.3333, 0.5, 0.4826], ["N", 0.5, 0.8333, 0.4826], ["N", 0.5, 0.3333, 0.4826], ["N", 0.6667, 0.6667, 0.4826], ["N", 0.8333, 1.0, 0.4826], ["N", 0.6667, 0.1667, 0.4826], ["N", 0.8333, 0.5, 0.4826], ["N", 0.0, 0.8333, 0.4826], ["N", 1.0, 0.3333, 0.4826], ["Ga", 0.1667, 0.6667, 0.4401], ["Ga", 0.3333, 1.0, 0.4401], ["Ga", 0.1667, 0.1667, 0.4401], ["Ga", 0.3333, 0.5, 0.4401], ["Ga", 0.5, 0.8333, 0.4401], ["Ga", 0.5, 0.3333, 0.4401], ["Ga", 0.6667, 0.6667, 0.4401], ["Ga", 0.8333, 1.0, 0.4401], ["Ga", 0.6667, 0.1667, 0.4401], ["Ga", 0.8333, 0.5, 0.4401], ["Ga", 0.0, 0.8333, 0.4401], ["Ga", 1.0, 0.3333, 0.4401], ["N", 0.0, 0.5, 0.4262], ["N", 0.1667, 0.8333, 0.4262], ["N", 0.0, 0.0, 0.4262], ["N", 0.1667, 0.3333, 0.4262], ["N", 0.3333, 0.6667, 0.4262], ["N", 0.3333, 0.1667, 0.4262], ["N", 0.5, 0.5, 0.4262], ["N", 0.6667, 0.8333, 0.4262], ["N", 0.5, 0.0, 0.4262], ["N", 0.6667, 0.3333, 0.4262], ["N", 0.8333, 0.6667, 0.4262], ["N", 0.8333, 0.1667, 0.4262], ["Ga", 0.0, 0.5, 0.3837], ["Ga", 0.1667, 0.8333, 0.3837], ["Ga", 0.0, 0.0, 0.3837], ["Ga", 0.1667, 0.3333, 0.3837], ["Ga", 0.3333, 0.6667, 0.3837], ["Ga", 0.3333, 0.1667, 0.3837], ["Ga", 0.5, 0.5, 0.3837], ["Ga", 0.6667, 0.8333, 0.3837], ["Ga", 0.5, 0.0, 0.3837], ["Ga", 0.6667, 0.3333, 0.3837], ["Ga", 0.8333, 0.6667, 0.3837], ["Ga", 0.8333, 0.1667, 0.3837], ["N", 0.1667, 0.6667, 0.3698], ["N", 0.3333, 1.0, 0.3698], ["N", 0.1667, 0.1667, 0.3698], ["N", 0.3333, 0.5, 0.3698], ["N", 0.5, 0.8333, 0.3698], ["N", 0.5, 0.3333, 0.3698], ["N", 0.6667, 0.6667, 0.3698], ["N", 0.8333, 1.0, 0.3698], ["N", 0.6667, 0.1667, 0.3698], ["N", 0.8333, 0.5, 0.3698], ["N", 0.0, 0.8333, 0.3698], ["N", 1.0, 0.3333, 0.3698], ["H", 0.3333, 1.0, 0.3476], ["H", 0.1667, 0.1667, 0.3476], ["H", 0.3333, 0.5, 0.3476], ["H", 0.5, 0.8333, 0.3476], ["H", 0.6667, 0.6667, 0.3476], ["H", 0.6667, 0.1667, 0.3476], ["H", 0.8333, 0.5, 0.3476], ["H", 0.0, 0.8333, 0.3476], ["H", 1.0, 0.3333, 0.3476], ["Ga", 0.0022, 0.5019, 0.9986], ["Ga", 0.1661, 0.8356, 0.0018], ["Ga", 0.9945, 0.9994, 0.9989], ["Ga", 0.1681, 0.3354, 0.9992], ["Ga", 0.3332, 0.6655, 0.9984], ["Ga", 0.3338, 0.1697, 0.0015], ["Ga", 0.5001, 0.5004, 0.0008], ["Ga", 0.6631, 0.8343, 0.9998], ["Ga", 0.4999, 0.0006, 0.0013], ["Ga", 0.6727, 0.3373, 0.0011], ["Ga", 0.8318, 0.6714, 0.9989], ["Ga", 0.8314, 0.1659, 0.9997], ["N", 0.1681, 0.6676, 0.013], ["N", 0.3349, 0.0036, 0.0149], ["N", 0.164, 0.166, 0.0132], ["N", 0.3333, 0.5002, 0.0141], ["N", 0.4961, 0.8321, 0.0138], ["N", 0.5037, 0.3356, 0.0138], ["N", 0.6646, 0.6681, 0.014], ["N", 0.8294, 0.9998, 0.0142], ["N", 0.6666, 0.167, 0.0144], ["N", 0.8394, 0.5088, 0.0135], ["N", 0.999, 0.8363, 0.0137], ["N", 0.9996, 0.3336, 0.0132], ["Ga", 0.1671, 0.6662, 0.0559], ["Ga", 0.334, 0.0007, 0.0569], ["Ga", 0.1655, 0.1664, 0.0559], ["Ga", 0.3331, 0.5001, 0.0562], ["Ga", 0.4993, 0.8326, 0.0562], ["Ga", 0.5008, 0.3339, 0.0565], ["Ga", 0.6667, 0.6672, 0.0562], ["Ga", 0.8326, 1.0, 0.0562], ["Ga", 0.667, 0.1665, 0.0565], ["Ga", 0.8352, 0.5023, 0.056], ["Ga", 0.9993, 0.8338, 0.0561], ["Ga", 1.0, 0.3333, 0.0558], ["N", 0.0, 0.5, 0.0703], ["N", 0.1667, 0.8333, 0.0703], ["N", 0.0, 0.0, 0.0703], ["N", 0.1667, 0.3333, 0.0703], ["N", 0.3333, 0.6667, 0.0703], ["N", 0.3333, 0.1667, 0.0703], ["N", 0.5, 0.5, 0.0703], ["N", 0.6667, 0.8333, 0.0703], ["N", 0.5, 0.0, 0.0703], ["N", 0.6667, 0.3333, 0.0703], ["N", 0.8333, 0.6667, 0.0703], ["N", 0.8333, 0.1667, 0.0703], ["Ga", 0.0, 0.5, 0.1128], ["Ga", 0.1667, 0.8333, 0.1128], ["Ga", 0.0, 0.0, 0.1128], ["Ga", 0.1667, 0.3333, 0.1128], ["Ga", 0.3333, 0.6667, 0.1128], ["Ga", 0.3333, 0.1667, 0.1128], ["Ga", 0.5, 0.5, 0.1128], ["Ga", 0.6667, 0.8333, 0.1128], ["Ga", 0.5, 0.0, 0.1128], ["Ga", 0.6667, 0.3333, 0.1128], ["Ga", 0.8333, 0.6667, 0.1128], ["Ga", 0.8333, 0.1667, 0.1128], ["N", 0.1667, 0.6667, 0.1267], ["N", 0.3333, 1.0, 0.1267], ["N", 0.1667, 0.1667, 0.1267], ["N", 0.3333, 0.5, 0.1267], ["N", 0.5, 0.8333, 0.1267], ["N", 0.5, 0.3333, 0.1267], ["N", 0.6667, 0.6667, 0.1267], ["N", 0.8333, 1.0, 0.1267], ["N", 0.6667, 0.1667, 0.1267], ["N", 0.8333, 0.5, 0.1267], ["N", 0.0, 0.8333, 0.1267], ["N", 1.0, 0.3333, 0.1267], ["Ga", 0.1667, 0.6667, 0.1692], ["Ga", 0.3333, 1.0, 0.1692], ["Ga", 0.1667, 0.1667, 0.1692], ["Ga", 0.3333, 0.5, 0.1692], ["Ga", 0.5, 0.8333, 0.1692], ["Ga", 0.5, 0.3333, 0.1692], ["Ga", 0.6667, 0.6667, 0.1692], ["Ga", 0.8333, 1.0, 0.1692], ["Ga", 0.6667, 0.1667, 0.1692], ["Ga", 0.8333, 0.5, 0.1692], ["Ga", 0.0, 0.8333, 0.1692], ["Ga", 1.0, 0.3333, 0.1692], ["N", 0.0, 0.5, 0.1831], ["N", 0.1667, 0.8333, 0.1831], ["N", 0.0, 0.0, 0.1831], ["N", 0.1667, 0.3333, 0.1831], ["N", 0.3333, 0.6667, 0.1831], ["N", 0.3333, 0.1667, 0.1831], ["N", 0.5, 0.5, 0.1831], ["N", 0.6667, 0.8333, 0.1831], ["N", 0.5, 0.0, 0.1831], ["N", 0.6667, 0.3333, 0.1831], ["N", 0.8333, 0.6667, 0.1831], ["N", 0.8333, 0.1667, 0.1831], ["Ga", 0.0, 0.5, 0.2256], ["Ga", 0.1667, 0.8333, 0.2256], ["Ga", 0.0, 0.0, 0.2256], ["Ga", 0.1667, 0.3333, 0.2256], ["Ga", 0.3333, 0.6667, 0.2256], ["Ga", 0.3333, 0.1667, 0.2256], ["Ga", 0.5, 0.5, 0.2256], ["Ga", 0.6667, 0.8333, 0.2256], ["Ga", 0.5, 0.0, 0.2256], ["Ga", 0.6667, 0.3333, 0.2256], ["Ga", 0.8333, 0.6667, 0.2256], ["Ga", 0.8333, 0.1667, 0.2256], ["N", 0.1667, 0.6667, 0.2395], ["N", 0.3333, 1.0, 0.2395], ["N", 0.1667, 0.1667, 0.2395], ["N", 0.3333, 0.5, 0.2395], ["N", 0.5, 0.8333, 0.2395], ["N", 0.5, 0.3333, 0.2395], ["N", 0.6667, 0.6667, 0.2395], ["N", 0.8333, 1.0, 0.2395], ["N", 0.6667, 0.1667, 0.2395], ["N", 0.8333, 0.5, 0.2395], ["N", 0.0, 0.8333, 0.2395], ["N", 1.0, 0.3333, 0.2395], ["H", 0.3333, 1.0, 0.2616], ["H", 0.1667, 0.1667, 0.2616], ["H", 0.3333, 0.5, 0.2616], ["H", 0.5, 0.8333, 0.2616], ["H", 0.6667, 0.6667, 0.2616], ["H", 0.6667, 0.1667, 0.2616], ["H", 0.8333, 0.5, 0.2616], ["H", 0.0, 0.8333, 0.2616], ["H", 1.0, 0.3333, 0.2616], ["O", 0.7306, 0.4818, 0.6974], ["O", 0.1889, 0.4007, 0.8586], ["O", 0.1802, 0.171, 0.916], ["O", 0.8099, 0.425, 0.9078], ["O", 0.8227, 0.1631, 0.959], ["O", 0.3444, 0.4806, 0.9173], ["Ti", 0.1951, 0.6041, 0.6767], ["O", 0.7754, 0.9783, 0.9122], ["O", 0.8975, 0.1886, 0.8253], ["O", 0.9524, 0.9967, 0.9597], ["Ti", 0.6378, 0.8451, 0.8815], ["O", 0.6663, 0.1729, 0.9177], ["Ti", 0.0624, 0.9588, 0.8294], ["O", 0.6039, 0.9205, 0.7022], ["O", 0.9188, 0.6985, 0.8492], ["Ti", 0.9752, 0.2509, 0.6762], ["Ti", 0.556, 0.1635, 0.7788], ["O", 0.0702, 0.5099, 0.6481], ["Ti", 0.4899, 0.6314, 0.9385], ["Ti", 0.8732, 0.4736, 0.7134], ["Ti", 0.8184, 0.8364, 0.937], ["O", 0.3373, 0.133, 0.6476], ["O", 0.8816, 0.9024, 0.8178], ["O", 0.9316, 0.0815, 0.6949], ["O", 0.6032, 0.836, 0.8037], ["O", 0.8847, 0.6759, 0.6502], ["O", 0.1909, 0.9807, 0.6945], ["O", 0.1603, 0.9209, 0.862], ["O", 0.121, 0.9774, 0.7523], ["Ti", 0.8897, 0.5593, 0.877], ["O", 0.4674, 0.2974, 0.9095], ["O", 0.2802, 0.9619, 0.9084], ["O", 0.5282, 0.4944, 0.6508], ["O", 0.1894, 0.8661, 0.9626], ["O", 0.8387, 0.0714, 0.7769], ["O", 0.6409, 0.83, 0.9595], ["Ti", 0.1961, 0.7897, 0.8851], ["Ti", 0.2769, 0.4301, 0.7193], ["Ti", 0.2551, 0.5786, 0.8608], ["O", 0.4396, 0.4309, 0.7113], ["O", 0.7307, 0.354, 0.9635], ["O", 0.3102, 0.8757, 0.7418], ["Ti", 0.8148, 0.9021, 0.6773], ["O", 0.6397, 0.7068, 0.9132], ["Ti", 0.5161, 0.6773, 0.8241], ["O", 0.2218, 0.6219, 0.8997], ["O", 0.4478, 0.7001, 0.8619], ["O", 0.114, 0.4172, 0.6976], ["Ti", 0.7783, 0.9831, 0.8147], ["Ti", 0.7227, 0.605, 0.8373], ["O", 0.172, 0.2234, 0.7293], ["Ti", 0.9045, 0.253, 0.7823], ["O", 0.3482, 0.6824, 0.6475], ["Ti", 0.2233, 0.8918, 0.773], ["O", 0.349, 0.8231, 0.6888], ["O", 0.1746, 0.8389, 0.6488], ["Ti", 0.6436, 0.0029, 0.9319], ["O", 0.6746, 0.726, 0.8533], ["Ti", 0.6258, 0.2961, 0.8933], ["O", 0.9529, 0.879, 0.9085], ["O", 0.1824, 0.7029, 0.7858], ["Ti", 0.4967, 0.769, 0.6777], ["Zn", 0.7919, 0.2687, 0.842], ["O", 0.8282, 0.2959, 0.6931], ["Ti", 0.1105, 0.0082, 0.8922], ["Ti", 0.0178, 0.7751, 0.6754], ["Ti", 0.3432, 0.0022, 0.6679], ["Zn", 0.0107, 0.1702, 0.938], ["Ti", 0.1933, 0.5345, 0.7846], ["O", 0.1751, 0.6937, 0.8484], ["O", 0.869, 0.3445, 0.7504], ["O", 0.0386, 0.634, 0.695], ["O", 0.1496, 0.1247, 0.8103], ["O", 0.5709, 0.5551, 0.8129], ["O", 0.4971, 0.1057, 0.6961], ["O", 0.3358, 0.6396, 0.9583], ["O", 0.6198, 0.2144, 0.8614], ["O", 0.4942, 0.4938, 0.96], ["O", 0.3706, 0.0409, 0.7898], ["Ti", 0.668, 0.185, 0.6695], ["O", 0.7264, 0.2473, 0.7995], ["O", 0.5822, 0.0701, 0.7508], ["O", 0.8275, 0.5634, 0.8055], ["O", 0.8207, 0.7092, 0.9603], ["O", 0.6924, 0.4833, 0.8676], ["O", 0.6633, 0.3097, 0.648], ["O", 0.6479, 0.7124, 0.6913], ["O", 0.9971, 0.4746, 0.7976], ["O", 0.0219, 0.4854, 0.9583], ["O", 0.5079, 0.0168, 0.6474], ["O", 0.6545, 0.8511, 0.6497], ["Zn", 0.1444, 0.1788, 0.7712], ["O", 0.3575, 0.6011, 0.6955], ["Ti", 0.3337, 0.0042, 0.946], ["O", 0.0152, 0.3352, 0.9174], ["Ti", 0.0872, 0.0246, 0.7171], ["O", 0.4898, 0.9973, 0.9604], ["O", 0.9326, 0.9377, 0.6479], ["O", 0.3447, 0.1711, 0.9607], ["O", 0.0979, 0.3257, 0.7832], ["O", 0.8705, 0.5689, 0.7457], ["Ti", 0.59, 0.5253, 0.6874], ["Ti", 0.3438, 0.3142, 0.9316], ["Ti", 0.8408, 0.3313, 0.9394], ["O", 0.0968, 0.2673, 0.6488], ["O", 0.0462, 0.0675, 0.8631], ["O", 0.9291, 0.8477, 0.7009], ["O", 0.3153, 0.5813, 0.8148], ["O", 0.6061, 0.3354, 0.7655], ["O", 0.5172, 0.8757, 0.9074], ["Ti", 0.4748, 0.9592, 0.7202], ["O", 0.1814, 0.336, 0.9591], ["O", 0.0818, 0.8321, 0.8055], ["Zn", 0.0848, 0.2328, 0.8387], ["O", 0.0349, 0.6955, 0.9007], ["Ti", 0.7958, 0.4411, 0.7744], ["Ti", 0.0238, 0.6403, 0.8175], ["Ti", 0.167, 0.4854, 0.9323], ["O", 0.2829, 0.5259, 0.7516], ["O", 0.9325, 0.4658, 0.852], ["O", 0.7019, 0.9734, 0.854], ["O", 0.8127, 0.1624, 0.6491]]}, "definitions": "The barrier for holes is the channel's valence edge less the insulator's, and that for electrons is the insulator's conduction edge less the channel's. By our own rule, the glass's valence edge passes over one filled level for every 20 anions, which in oxides usually puts it 0.2 to 0.7 eV under the highest, and with nitrogen can put it further. Its conduction edge passes over up to as many empty levels that are spread over fewer than ten atoms.", "run_times": ["r²SCAN and HSE06 on the channel's crystal (4 atoms): 11 s on 16 vCPUs (Intel Xeon).", "melt, quench and vibrations of the glass with PET-MAD, 6 runs (107 atoms): 1,972 to 2,102 s each on 4 vCPUs (AMD EPYC).", "r²SCAN relaxation of the glass in the DFT code, 6 runs (107 atoms): 187 to 1,146 s each on 16 vCPUs (AMD EPYC, Intel Xeon).", "levels of the glass in the DFT code, once with HSE06 and twice with dielectric-dependent PBE0, 6 runs (107 atoms): 438 to 674 s each on 16 vCPUs (AMD EPYC, Intel Xeon).", "melt and quench of the insulator on the channel with PET-MAD, 10 runs (290 atoms): 665 to 1,755 s each on 16 vCPUs (AMD EPYC, Intel Xeon).", "r²SCAN relaxation of the stack in the DFT code, 10 runs (380 atoms): 448 to 1,219 s each on 16 vCPUs (AMD EPYC, Intel Xeon)."]}